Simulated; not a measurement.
{"formula": "MgCoIn4", "space_group": "Pmma", "property": "magnetocrystalline anisotropy and orbital moments", "method": {"name": "r²SCAN with spin–orbit coupling, in the projected form, by second variation, summed by tetrahedra", "program": "dft", "known_error": "On 20 ferromagnetic metals in our tests, given their measured structures and orders, it had the measured easy direction for 16 and the anisotropy constant within a factor of two for 10, but another order can reverse its sign. r²SCAN has no unique form for spins that can tilt. On 60 random magnets with small cells, in the DFT code but with smearing, older PAW data and coarser k-meshes, the spin–orbit part in its multicollinear form, which we trust less, differed from the projected form's by a median of 21%, and had the other sign for 6. In the projected form, second variation came within 10% of self-consistent runs for 56 of the 58 of those that had both."}, "notes": ["The anisotropy is for 0 K, and includes the dipolar energy. We haven't tested the orbital moments against measurements.", "The remaining notes are on the crystal's structure and ground state.", "r²SCAN puts the magnetic metals Cr, Fe and Co too low in energy beside many of their compounds, so one that has been made can seem unstable, most of all where that element is among its competing phases."], "caution": "The crystal's structure or ground state is in some doubt; see the notes after the results.", "structure": {"cell": {"a": 8.752, "b": 4.102, "c": 7.085}, "sites": [["Mg", "2e", 0.25, 0, 0.4331], ["Co", "2e", 0.25, 0, 0.8092], ["In", "2a", 0, 0, 0], ["In", "2f", 0.25, 0.5, 0.0876], ["In", "4j", 0.0726, 0.5, 0.6845]], "relaxed_in": "r²SCAN", "starting_structure": "a guess, made by putting other elements into a known structure and scaling its cell"}, "values": {"anisotropy_constant_MJ_per_m3": 0.033, "anisotropy_energy_meV_per_magnetic_atom": 0.026, "easy_axis": "a", "hard_axis": "b", "direction_is_clear_of_the_k_point_error": false, "orbital_moments_μB": {"spins along a": {"Co": 0.035}, "spins along c": {"Co": 0.031}}}, "ground_state": {"method": "r²SCAN", "program": "dft", "energy_above_hull_meV_per_atom": 61, "magnetic_order": "antiferromagnetic", "kind_of_order_is_decided_in_this_method": false}, "notes_on_the_results": {"notes": ["In the calculated order, spins are parallel out to 4.10 Å, and opposed in all of the Co–Co pairs at 5.14 Å and in all at 6.19 Å. The real crystal's pattern can be another.", "Spin–orbit coupling is added to the collinear state by second variation. In r²SCAN the spin moments within atomic spheres are Co ±0.38 μB.", "The easiest direction comes out as a. Spins along c cost 0.0264 meV per magnetic atom more, and along b, the hardest, 0.0285. The barrier between the first two is K = 0.0333 MJ/m³, to within about 0.0361 from the k-points and how they are summed. K is too near its error, so which direction is easier isn't settled.", "In meV per magnetic atom, the energy along c less that along a is made of +0.0098 from spin–orbit coupling in second variation with smearing, +0.0167 from removing the smearing and −0.0001 from the dipolar fields between the atoms (without a sample's shape). Half the change in each element's spin–orbit energy is Mg +0.0001, Co +0.0084, In +0.0008. That splits what two elements cause together equally between them, and would add up to the first part if second order were exact. The shares leave out what removing the smearing adds, so they are at best a rough guide to which element causes the anisotropy.", "Orbital moments are means over a site's atoms, projected on orthogonalised (Löwdin) atomic orbitals, in second variation, and positive where parallel to the atom's spin.", "The dipolar part is summed over the spin density of the run without spin–orbit coupling. It leaves out each atom's field on itself, taking an atom to be all the points that lie nearest to it. With touching spheres as the atoms, it would be +0.0000 meV per magnetic atom, in place of −0.0001.", "In its projected form, r²SCAN sees the spin density only along the direction that is being tested, so a tilt of the spins away from that direction has no exchange field.", "The finest k-mesh has 6,750 points. The directions' energies are summed on it by tetrahedra, which have no smearing but converge more slowly with the k-mesh. The density, the spin and orbital moments and the elements' shares have a Gaussian smearing of 0.1 eV. The PAW data and the cutoff, of 561 eV, are the defaults of the DFT code.", "The remaining notes are on the crystal's structure and ground state.", "The magnetic order is undecided, since the lowest states are too close to rank with confidence. Only some starts reach its moments, and DFT often gives such a metal moments that the real one lacks, so this one's may not be real."]}, "run_times": {"this_property": ["r²SCAN single point (12 atoms, 250 k-points, spin-polarised): 2.2 min on 8 vCPUs (Intel Xeon).", "NumPy and SciPy, dipolar sum over the spin density: 11 s on 8 vCPUs (Intel Xeon).", "r²SCAN single point with force-theorem magnetic anisotropy, continued from the converged state, 2 runs (12 atoms, 250 k-points, spin-polarised): 13 min (2,000-point k-mesh for the non-self-consistent bands) and 28 min (6,750-point k-mesh for the non-self-consistent bands) on 8 vCPUs (Intel Xeon).", "Together these used 5.8 vCPU-hours."]}}